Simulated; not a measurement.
{"formula": "Li2Sr3Mg2Bi4", "space_group": "P-3m1", "property": "spin–orbit splittings at the band edges", "method": {"name": "r²SCAN with spin–orbit coupling", "program": "dft", "known_error": "In our tests on 11 semiconductors with no atom heavier than tellurium, r²SCAN's split-off energies were typically 5% under the measured ones (in Carrier and Wei, arXiv:cond-mat/0403409), while its gaps are usually too narrow, and its spin splittings have had only one test against measurement (Sakano et al., arXiv:1205.3005)."}, "notes": ["The bands, and so the gap, were made self-consistent with spin–orbit coupling, with no atom moved.", "The crystal has an inversion, which with time reversal keeps every level twofold, so no band's spins are split.", "The remaining notes are on the crystal's structure and ground state.", "The ground state's two gaps alone don't show whether spin–orbit coupling has inverted the bands.", "Without spin–orbit coupling, the gap in r²SCAN+rVV10 of a compound of Pb, Bi or Po can be far wider than the real one, as it is in PbTe and Bi₂Te₃.", "With spin–orbit coupling a gap in r²SCAN+rVV10 is usually too narrow, unless the bands are inverted, so it needn't be nearer the real one than the gap without."], "caution": "Some of these results are doubtful; see the notes after them.", "values": {"r²SCAN_gap_without_the_coupling_eV": 1.09, "r²SCAN_gap_with_the_coupling_eV": 0.51, "valence_top_at": "Γ", "conduction_bottom_at": "M", "valence_spin_splitting_meV": 0, "valence_spin_splitting_coefficient_α_eV_Å": 0, "conduction_spin_splitting_meV": 0, "conduction_spin_splitting_coefficient_α_eV_Å": 0}, "structure": {"cell": {"a": 4.831, "c": 16.479}, "sites": [["Li", "2d", "1/3", "2/3", 0.1289], ["Sr", "1a", 0, 0, 0], ["Sr", "2c", 0, 0, 0.2611], ["Mg", "2d", "1/3", "2/3", 0.561], ["Bi", "2d", "1/3", "2/3", 0.3814], ["Bi", "2d", "1/3", "2/3", 0.8702]], "relaxed_in": "r²SCAN+rVV10", "starting_structure": "a calculated one from the Alexandria database"}, "ground_state": {"method": "r²SCAN+rVV10", "program": "dft", "energy_above_hull_meV_per_atom": 8, "magnetic_order": "none"}, "notes_on_the_results": {"notes": ["In so narrow a gap the coupling may have inverted the bands, which this calculation doesn't check.", "Without the coupling, the valence edge at Γ has three levels within 17 meV. With it, the second pair of levels there lies 2.8 meV lower than the first, and the third 700 meV lower. The closest fit to one threefold level has a split-off energy of 698 meV. That doesn't count as a value, since without the coupling another level lies 590 meV lower, and the coupling here may be strong enough to mingle the two.", "Without the coupling, the conduction edge isn't a threefold level that lies clear of the other bands, so it gets no split-off energy."]}, "run_times": {"this_property": ["r²SCAN single point, 2 runs (11 atoms): 9 s (36 k-points) and 12 s (144 k-points) on 4 vCPUs (Intel Xeon).", "r²SCAN single point with band energies, 2 runs (11 atoms, 36 k-points): 11 s (bands at 25 k-points) and 21 s (bands at 50 k-points) on 4 vCPUs (Intel Xeon).", "r²SCAN+SOC single point with band energies (11 atoms, 36 k-points, with a search for the band edges over many further k-points): 14 s on 16 vCPUs (Intel Xeon).", "Together these used 7.3 vCPU-minutes."]}}